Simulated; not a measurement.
{"formula": "Zr", "space_group": "P6_3/mmc", "property": "surface energy and work function", "of": {"face": "(1 0 -1 0)", "termination": "Zr, with Zr at 0.94 Å beneath it as cut"}, "method": {"name": "r²SCAN on a slab", "program": "dft", "known_error": "In our r²SCAN tests, work functions were 0.2 eV too low on average and up to 0.7 (37 faces of 16 crystals), and five elements' mean surface energies within 21% of measurement; compounds' are untested."}, "notes": ["The surface stress is rough: in our test on one face of a metal, it went from 0.8 to 1.9 N/m with the mesh and the thickness.", "The cut breaks 35.9 Zr–Zr (3.19 to 3.25 Å) bonds per nm², for the two new faces together.", "The slab is bare and stoichiometric. A learned potential (PET-OMat) chose its cut and starting positions, from which r²SCAN relaxed it. A reconstruction may have been missed, and no other thickness was tried."], "values": {"surface_energy_J_per_m2": 1.82, "work_function_eV": 3.75, "tensile_surface_stress_averaged_over_directions_N_per_m": 1.7, "outer_atoms_move_out_from_slab_middle_A": {"Zr": -0.12}}, "measured": ["The measured work function is 4.05 ± 0.1 eV, at room temperature, by photoelectric yield, on a polycrystalline film (Eastman, Physical Review B, 1970).", "A measured value depends on the face, and on how clean and flat the surface was.", "Measured on Zr (α (hcp), P63/mmc): mean surface energy 1.9 J/m².", "Measured on Zr (P63/mmc): work function 4.1 eV (thermionic emission).", "Measured on Zr (P63/mmc): work function 4.13 eV (thermionic emission).", "Measured on Zr (P63/mmc): work function 3.9 eV (thermionic emission)."], "structure": {"cell": {"a": 3.246, "c": 5.153}, "sites": [["Zr", "2c", "1/3", "2/3", 0.25]], "relaxed_in": "r²SCAN", "starting_structure": "a measured one from the Crystallography Open Database", "slab": {"atoms": 12, "thickness_A": 16.9, "surface_cell": {"a": 3.25, "b": 5.15, "gamma": 90.0}}}, "ground_state": {"method": "r²SCAN", "program": "dft", "energy_above_hull_meV_per_atom": 12, "magnetic_order": "none"}, "notes_on_the_results": {"notes": ["The remaining notes are on the crystal's structure and ground state.", "r²SCAN puts another form of this element lower, and its energy above the hull is measured from that."]}, "run_times": {"this_property": ["The learned potential PET-OMat, first guess at the structure, which DFT may not use (2 atoms): 10 s on 4 vCPUs (AMD EPYC).", "The learned potential PET-OMat, screening and relaxations of candidate slabs, 3 runs (at most 112 atoms): from 16 s (1 face) to 74 s (12 faces) on 16 vCPUs, summing to 1.8 min.", "r²SCAN relaxation in a fixed cell, 3 runs (cell with vacuum): from 18 s (6 atoms, 144 k-points, 8 steps) to 46 s (12 atoms, 72 k-points, 5 steps) on 16 vCPUs (AMD EPYC), summing to 93 s.", "r²SCAN single point, 2 runs (12 atoms, cell with vacuum): 10 s (187 k-points) and 21 s (153 k-points) on 16 vCPUs (AMD EPYC).", "r²SCAN single point, 4 runs: from 2 s (2 atoms, 3,757 k-points) to 16 s (2 atoms, 4,488 k-points) on 4 vCPUs (AMD EPYC), summing to 42 s.", "Together these used 66 vCPU-minutes.", "These runs were for 3 cuts of its faces together."]}}